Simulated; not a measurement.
{"layers_of": "HCOO", "formula": "CHO2", "series": "Only the coverage changes.", "face": "Ir(100)", "about": "Part of a network of reactions for the thermal atomic layer deposition of Ir on itself. The slab was cut from the crystal at rev-vdW-DF2's lattice (a = 3.859 Å), and is 7.7 Å thick, with its lowest 60% of atoms held. In rev-vdW-DF2 its surface energy is 22% above that of the lowest face that was tried, (111). In rev-vdW-DF2's tests of this slab with Cl, CO and an adatom, a finer k-mesh than the energies' moved an energy of adsorption by up to 0.009 eV (0.5%), a wider cell (where the site was the same) by 0.02 eV (0.9%), and more held layers by 0.06 eV (3.3%), where the percentages are of those energies' mean size. This face is as it was cut. A real clean Ir(100) takes on a denser, nearly hexagonal top layer, which many adsorbates undo, and which wasn't calculated.", "method": "Plane-wave PAW DFT in our DFT code. rev-vdW-DF2 made the structures and vibrations, from starts that learned potentials proposed, and r²SCAN+rVV10, optB88-vdW and RPBE are single points on those structures. optB88-vdW is close kin to rev-vdW-DF2, so their agreement shows little. RPBE has no dispersion, so it binds large fragments too weakly, to the slab and to each other. A star marks what is adsorbed. Energies are electronic, with no zero-point energy unless they say so. PET-MAD ran with D3 dispersion. The slab is Ir80, with its lowest 48 atoms held, in a cell of 1.19 nm² by 25 Å, with a dipole correction. Its k-mesh is 2×2 shifted for structures and 3×3 shifted for energies, which are extrapolated from a Gaussian smearing of 0.2 eV. Each energy had a search for lower electronic states. rev-vdW-DF2's also tested for a magnet, and the other methods have spin only where it found one. Each layer is the lowest that was found with every copy whole and touching the slab, and with no atom of the slab over about 1.8 Å from its site. It has to repeat with the cell, so an order that doesn't fit is missed. Copies may not come within bonding distance, of about 1.25 single bonds, except by metal, Si or B atoms, or as bare P. Nothing here tests a layer against breaking up, or against a compound of the film.", "known_errors": ["Against 9 binding energies of H, O and small molecules on Ru, Rh and Ir, derived from measurements, the mean absolute error was 0.33 eV (29% of the mean size) in rev-vdW-DF2, 0.49 (43%) in r²SCAN+rVV10, 0.33 (29%) in optB88-vdW and 0.29 (25%) in RPBE. In rev-vdW-DF2, all of them were too strong. RPBE's error is mostly that of NH₃ and two alkanes, which it binds too weakly or not at all. In rev-vdW-DF2, 7 differences between them of over 0.2 eV (0.61 on average) were 25% off, and 100% had the right sign. So rev-vdW-DF2 missed our pass mark (0.2 eV and 25%, with differences under 50% off and 85% right in sign). Trends between faces are barely tested. No measured case had a halogen, a precursor or a large ligand, or was on Mo or a compound.", "Against the 7 densest layers seen in vacuum on Ru and Rh, the mean absolute error was 0.10 of a layer (17% of the mean size) in rev-vdW-DF2, 0.14 (23%) in r²SCAN+rVV10, 0.10 (17%) in optB88-vdW and 0.08 (14%) in RPBE. Ours end where one more molecule binds by under 30 kT, partly at assumed temperatures, and Cl's and Br's were 56% and 31% too dense in rev-vdW-DF2, though slow sticking may limit the measured ones. Against 2 measured falls of binding with coverage on Ru, the mean absolute error was 0.18 eV (41% of the mean size) in rev-vdW-DF2, 0.15 (34%) in r²SCAN+rVV10, 0.18 (40%) in optB88-vdW and 0.07 (16%) in RPBE. So rev-vdW-DF2 met our pass mark (20% in the layers, and 0.2 eV and 50% in the falls). No measured case was of a large ligand, or on Mo or a compound.", "For 42 random fragments and faces, a search twice as long from another seed differed by 0.010 eV a copy on average over 216 counts (4% of their mean change with coverage), and 0.24 at worst, where no atom of the slab had moved by over 0.8 Å. Where one had, it was 0.037 eV a copy on average over 69 counts (11% of their mean change with coverage), and 0.23 at worst.", "In 54 random cases with no spin in the narrower cells, VASP's r²SCAN+rVV10 gave the changes in a copy's mean energy with coverage within 0.011 eV of this program's on average (2.4% of their mean size), and 0.05 eV at worst."], "search": "At each count the learned potential PET-MAD began 64 to 112 relaxations, of ordered and random arrangements and of changes to the lowest. Another learned potential also ranked the lowest, with short anneals. DFT relaxed up to 4 of each count, and a lower one may exist.", "reaction": "2 H2O(g) + CH4(g) → HCOO* + 3.5 H2(g)", "how_to_read": "A further copy's energy is the mean for those added since the row before. Structures have z from the clean slab's highest atom, and leave out H. Distances between copies leave out H. Only the last listed copy vibrates, with everything else still, and it needn't be a typical one.", "clean_face_in_rev-vdW-DF2": {"sides_Å": [[10.91, 0.0], [0.0, 10.91]], "repeats_of_its_smallest_cell": 16, "work_function_eV": 5.81, "highest_atoms_Å": "Ir 1.36 1.36 -1.82; Ir 1.36 4.09 -1.82; Ir 1.36 6.82 -1.82; Ir 1.36 9.55 -1.82; Ir 4.09 1.36 -1.82; Ir 4.09 4.09 -1.82; Ir 4.09 6.82 -1.82; Ir 4.09 9.55 -1.82; Ir 6.82 1.36 -1.82; Ir 6.82 4.09 -1.82; Ir 6.82 6.82 -1.82; Ir 6.82 9.55 -1.82; Ir 9.55 1.36 -1.82; Ir 9.55 4.09 -1.82; Ir 9.55 6.82 -1.82; Ir 9.55 9.55 -1.82; Ir 0.00 0.00 0.00; Ir 0.00 2.73 0.00; Ir 0.00 5.46 0.00; Ir 0.00 8.19 0.00; Ir 2.73 0.00 0.00; Ir 2.73 2.73 0.00; Ir 2.73 5.46 0.00; Ir 2.73 8.19 0.00; Ir 5.46 0.00 0.00; Ir 5.46 2.73 0.00; Ir 5.46 5.46 0.00; Ir 5.46 8.19 0.00; Ir 8.19 0.00 0.00; Ir 8.19 2.73 0.00; Ir 8.18 5.46 0.00; Ir 8.19 8.19 0.00"}, "layers": [{"copies": 1, "per_nm²": 0.8, "each_further_copy_eV": {"rev-vdW-DF2": 0.96, "r²SCAN+rVV10": 1.04, "optB88-vdW": 0.84, "RPBE": 1.82, "range": "0.98 eV, 84% of their mean size (0.20 eV without RPBE)", "signs": "agree"}, "in_rev-vdW-DF2": {"copies_by_their_bonds": {"O to 1 Ir (×2)": 1}, "bonds_to_the_slab_Å": {"O–Ir": "2.08"}, "mean_bader_charge_e": -0.47, "work_function_eV": 5.36, "largest_move_of_a_slab_atom_Å": 0.1, "the_last_copy's_wavenumbers_cm-1": "78 120 142 341 341 379 742 948 1295 1321 1487 2985", "structure_Å": "O 13.64 5.23 2.14; C 13.64 4.09 2.70; O 13.64 2.95 2.14"}}, {"copies": 3, "per_nm²": 2.5, "each_further_copy_eV": {"rev-vdW-DF2": 0.94, "r²SCAN+rVV10": 1.01, "optB88-vdW": 0.8, "RPBE": 1.87, "range": "1.07 eV, 93% of their mean size (0.21 eV without RPBE)", "signs": "agree"}, "mean_of_all_copies_eV": {"rev-vdW-DF2": 0.95, "r²SCAN+rVV10": 1.02, "optB88-vdW": 0.81, "RPBE": 1.85}, "in_rev-vdW-DF2": {"copies_by_their_bonds": {"O to 1 Ir (×2)": 3}, "bonds_to_the_slab_Å": {"O–Ir": "2.08 to 2.09"}, "to_the_nearest_other_copy_Å": "2.91 to 3.06", "mean_bader_charge_e": -0.49, "work_function_eV": 4.67, "largest_move_of_a_slab_atom_Å": 0.1, "the_last_copy's_wavenumbers_cm-1": "89 144 145 330 343 370 745 945 1294 1324 1494 2971", "structure_Å": "O 2.50 5.38 2.13; C 1.37 5.47 2.68; O 0.23 5.55 2.13; O 2.81 10.70 2.14; C 2.72 9.57 2.69; O 2.65 8.43 2.14; O 10.99 2.48 2.14; C 10.92 1.35 2.69; O 10.84 0.21 2.14"}}, {"copies": 4, "per_nm²": 3.4, "each_further_copy_eV": {"rev-vdW-DF2": 0.87, "r²SCAN+rVV10": 0.92, "optB88-vdW": 0.73, "RPBE": 1.83, "range": "1.10 eV, 101% of their mean size (0.19 eV without RPBE)", "signs": "agree"}, "mean_of_all_copies_eV": {"rev-vdW-DF2": 0.93, "r²SCAN+rVV10": 0.99, "optB88-vdW": 0.79, "RPBE": 1.85}, "in_rev-vdW-DF2": {"copies_by_their_bonds": {"O to 1 Ir (×2)": 4}, "bonds_to_the_slab_Å": {"O–Ir": "2.09"}, "to_the_nearest_other_copy_Å": "2.93", "mean_bader_charge_e": -0.5, "work_function_eV": 4.4, "largest_move_of_a_slab_atom_Å": 0.09, "the_last_copy's_wavenumbers_cm-1": "107 139 155 332 348 372 744 945 1294 1324 1496 2967", "structure_Å": "O 0.23 5.54 2.13; C 1.36 5.46 2.69; O 2.50 5.37 2.13; O 2.96 8.27 2.13; C 4.09 8.19 2.69; O 5.23 8.10 2.13; O 5.69 11.00 2.13; C 6.82 10.91 2.69; O 7.96 10.83 2.13; O 8.41 2.81 2.13; C 9.55 2.73 2.69; O 10.69 2.64 2.13"}}, {"copies": 6, "per_nm²": 5.0, "each_further_copy_eV": {"rev-vdW-DF2": 0.94, "r²SCAN+rVV10": 1.0, "optB88-vdW": 0.79, "RPBE": 2.04, "range": "1.25 eV, 105% of their mean size (0.21 eV without RPBE)", "signs": "agree"}, "mean_of_all_copies_eV": {"rev-vdW-DF2": 0.93, "r²SCAN+rVV10": 1.0, "optB88-vdW": 0.79, "RPBE": 1.91}, "in_rev-vdW-DF2": {"copies_by_their_bonds": {"O to 1 Ir (×2)": 6}, "bonds_to_the_slab_Å": {"O–Ir": "2.08 to 2.10"}, "to_the_nearest_other_copy_Å": "2.84 to 2.92", "mean_bader_charge_e": -0.49, "work_function_eV": 3.92, "largest_move_of_a_slab_atom_Å": 0.09, "the_last_copy's_wavenumbers_cm-1": "108 154 172 329 348 366 748 942 1299 1321 1502 2958", "structure_Å": "O -0.02 5.68 2.12; C -0.01 6.82 2.67; O 0.02 7.96 2.12; O 2.78 5.23 2.11; C 2.74 4.10 2.68; O 2.68 2.95 2.14; O 8.22 10.69 2.14; C 8.16 9.55 2.68; O 8.12 8.41 2.11; O 5.31 0.24 2.12; C 5.45 1.37 2.68; O 5.59 2.49 2.12; O 5.68 5.42 2.11; C 6.82 5.41 2.67; O 7.96 5.40 2.12; O 2.95 8.24 2.12; C 4.09 8.24 2.67; O 5.23 8.23 2.11"}}, {"copies": 8, "per_nm²": 6.7, "each_further_copy_eV": {"rev-vdW-DF2": 0.92, "r²SCAN+rVV10": 0.96, "optB88-vdW": 0.76, "RPBE": 2.11, "range": "1.35 eV, 114% of their mean size (0.20 eV without RPBE)", "signs": "agree"}, "mean_of_all_copies_eV": {"rev-vdW-DF2": 0.93, "r²SCAN+rVV10": 0.99, "optB88-vdW": 0.78, "RPBE": 1.96}, "in_rev-vdW-DF2": {"copies_by_their_bonds": {"O to 1 Ir (×2)": 8}, "bonds_to_the_slab_Å": {"O–Ir": "2.09"}, "to_the_nearest_other_copy_Å": "2.85", "mean_bader_charge_e": -0.49, "work_function_eV": 3.52, "largest_move_of_a_slab_atom_Å": 0.04, "the_last_copy's_wavenumbers_cm-1": "129 155 186 325 348 363 750 937 1299 1324 1507 2950", "structure_Å": "O 2.77 7.96 2.10; C 2.74 6.82 2.66; O 2.69 5.68 2.11; O 0.23 2.68 2.10; C 1.37 2.72 2.66; O 2.50 2.76 2.11; O 2.96 10.87 2.10; C 4.09 10.91 2.66; O 5.23 10.95 2.11; O 8.42 5.41 2.10; C 9.55 5.45 2.66; O 10.69 5.49 2.11; O 5.69 8.14 2.10; C 6.82 8.18 2.66; O 7.96 8.22 2.11; O 5.50 5.23 2.10; C 5.47 4.09 2.66; O 5.42 2.96 2.11; O -0.04 8.41 2.11; C 0.01 9.55 2.66; O 0.05 10.68 2.11; O 8.15 0.23 2.11; C 8.19 1.36 2.66; O 8.23 2.50 2.10"}}, {"copies": 9, "per_nm²": 7.6, "each_further_copy_eV": {"rev-vdW-DF2": 2.97, "r²SCAN+rVV10": 3.19, "optB88-vdW": 2.79, "RPBE": 4.0, "range": "1.21 eV, 37% of their mean size (0.40 eV without RPBE)", "signs": "agree"}, "mean_of_all_copies_eV": {"rev-vdW-DF2": 1.16, "r²SCAN+rVV10": 1.23, "optB88-vdW": 1.0, "RPBE": 2.19}, "in_rev-vdW-DF2": {"copies_by_their_bonds": {"O to 1 Ir (×2)": 7, "O to 1 Ir": 2}, "bonds_to_the_slab_Å": {"O–Ir": "2.00 to 2.08"}, "to_the_nearest_other_copy_Å": "2.64 to 2.76", "mean_bader_charge_e": -0.47, "work_function_eV": 5.08, "largest_move_of_a_slab_atom_Å": 0.08, "the_last_copy_is_bonded": "O to 1 Ir (×2)", "the_last_copy's_wavenumbers_cm-1": "151 161 219 341 361 379 749 943 1300 1323 1488 2994", "structure_Å": "O 3.07 8.19 2.08; C 4.21 8.18 2.64; O 5.33 8.11 2.06; O 2.59 0.22 2.08; C 2.61 1.35 2.65; O 2.65 2.49 2.10; O 5.39 3.03 2.09; C 5.39 4.16 2.65; O 5.43 5.29 2.09; O 8.28 5.70 2.09; C 8.25 6.85 2.64; O 8.13 7.96 2.06; O 10.65 10.94 2.09; C 9.52 10.77 2.65; O 8.40 10.73 2.07; O 5.28 -0.10 2.06; C 5.88 0.54 3.07; O 5.50 0.37 4.21; O 8.40 2.84 2.10; C 9.54 2.88 2.65; O 10.66 2.79 2.09; O -0.10 8.02 2.06; C 0.56 8.51 3.10; O 0.36 8.08 4.23; O 2.52 5.41 2.09; C 1.38 5.40 2.65; O 0.26 5.40 2.07"}}, {"copies": 10, "per_nm²": 8.4, "each_further_copy_eV": {"rev-vdW-DF2": 3.74, "r²SCAN+rVV10": 3.98, "optB88-vdW": 3.56, "RPBE": 4.86, "range": "1.30 eV, 32% of their mean size (0.42 eV without RPBE)", "signs": "agree"}, "mean_of_all_copies_eV": {"rev-vdW-DF2": 1.42, "r²SCAN+rVV10": 1.51, "optB88-vdW": 1.26, "RPBE": 2.46}, "in_rev-vdW-DF2": {"copies_by_their_bonds": {"O to 1 Ir (×2)": 6, "O to 1 Ir": 4}, "bonds_to_the_slab_Å": {"O–Ir": "1.98 to 2.08"}, "to_the_nearest_other_copy_Å": "2.55 to 2.67", "mean_bader_charge_e": -0.45, "work_function_eV": 6.21, "largest_move_of_a_slab_atom_Å": 0.08, "the_last_copy_is_bonded": "O to 1 Ir (×2)", "the_last_copy's_wavenumbers_cm-1": "172 189 249 359 378 404 751 939 1304 1322 1476 3012", "structure_Å": "O 8.17 8.16 2.04; C 8.81 8.72 3.07; O 8.60 8.33 4.20; O 5.62 8.08 2.03; C 5.10 8.55 3.17; O 5.22 7.91 4.20; O 7.90 2.70 2.03; C 8.53 3.17 3.10; O 8.21 2.80 4.22; O 5.15 2.77 2.06; C 4.02 2.75 2.62; O 2.89 2.77 2.05; O 0.11 2.53 2.07; C 0.02 1.41 2.65; O -0.10 0.28 2.09; O 2.92 10.99 2.06; C 2.26 10.39 3.06; O 2.47 10.73 4.21; O 5.63 5.45 2.04; C 6.75 5.61 2.62; O 7.88 5.59 2.05; O 2.80 5.56 2.06; C 2.90 6.68 2.64; O 2.85 7.81 2.08; O 10.81 5.56 2.08; C 10.86 6.69 2.66; O 11.00 7.82 2.09; O 7.98 0.12 2.04; C 6.86 0.26 2.62; O 5.73 0.20 2.05"}}, {"copies": 12, "per_nm²": 10.1, "each_further_copy_eV": {"rev-vdW-DF2": 4.45, "r²SCAN+rVV10": 4.39, "optB88-vdW": 4.26, "RPBE": 6.23, "range": "1.97 eV, 41% of their mean size (0.19 eV without RPBE)", "signs": "agree"}, "mean_of_all_copies_eV": {"rev-vdW-DF2": 1.92, "r²SCAN+rVV10": 1.99, "optB88-vdW": 1.76, "RPBE": 3.09}, "in_rev-vdW-DF2": {"copies_by_their_bonds": {"O to 2 Ir": 8, "O to 1 Ir (×2)": 4}, "bonds_to_the_slab_Å": {"O–Ir": "2.06 to 2.15"}, "to_the_nearest_other_copy_Å": "2.40 to 2.67", "mean_bader_charge_e": -0.46, "work_function_eV": 6.33, "largest_move_of_a_slab_atom_Å": 0.1, "the_last_copy_is_bonded": "O to 1 Ir (×2)", "the_last_copy's_wavenumbers_cm-1": "176 212 261 350 365 403 752 933 1299 1333 1476 3015", "structure_Å": "O 2.97 11.00 2.05; C 4.09 10.91 2.63; O 5.22 10.83 2.05; O 5.70 5.37 2.05; C 6.82 5.45 2.63; O 7.95 5.54 2.05; O 4.04 8.38 1.72; C 3.96 7.61 2.88; O 3.31 8.03 3.81; O 9.60 2.54 1.72; C 9.69 3.30 2.88; O 10.33 2.88 3.81; O 1.31 7.99 1.72; C 1.23 8.76 2.88; O 0.59 8.34 3.81; O 6.77 7.99 1.72; C 6.68 8.76 2.88; O 6.04 8.34 3.81; O 8.43 0.09 2.05; C 9.55 0.00 2.63; O 10.67 -0.09 2.05; O 9.50 8.38 1.72; C 9.41 7.61 2.88; O 8.77 8.02 3.81; O 4.15 2.54 1.72; C 4.23 3.30 2.88; O 4.87 2.88 3.81; O 6.88 2.92 1.72; C 6.96 2.15 2.88; O 7.60 2.57 3.81; O 1.42 2.92 1.72; C 1.50 2.16 2.88; O 2.14 2.57 3.81; O 0.24 5.37 2.05; C 1.36 5.46 2.63; O 2.49 5.54 2.05"}}, {"copies": 13, "per_nm²": 10.9, "each_further_copy_eV": {"rev-vdW-DF2": 5.02, "r²SCAN+rVV10": 5.56, "optB88-vdW": 4.79, "RPBE": 5.67, "range": "0.88 eV, 17% of their mean size (0.77 eV without RPBE)", "signs": "agree"}, "mean_of_all_copies_eV": {"rev-vdW-DF2": 2.16, "r²SCAN+rVV10": 2.26, "optB88-vdW": 1.99, "RPBE": 3.28}, "in_rev-vdW-DF2": {"copies_by_their_bonds": {"O to 1 Ir": 7, "O to 2 Ir": 3, "O to 1 Ir (×2)": 3}, "bonds_to_the_slab_Å": {"O–Ir": "1.97 to 2.17"}, "to_the_nearest_other_copy_Å": "2.20 to 2.72", "mean_bader_charge_e": -0.42, "work_function_eV": 7.4, "largest_move_of_a_slab_atom_Å": 0.19, "the_last_copy_is_bonded": "O to 2 Ir", "the_last_copy's_wavenumbers_cm-1": "158 181 235 270 340 534 585 705 1088 1278 1718 3015", "structure_Å": "O 0.41 11.00 2.04; C -0.03 10.65 3.24; O -0.90 9.84 3.50; O 6.87 10.56 1.60; C 7.23 10.24 2.92; O 6.49 10.23 3.86; O 8.37 5.55 2.01; C 8.14 4.50 2.67; O 7.81 3.42 2.12; O 0.01 3.06 2.02; C 0.03 4.19 2.59; O 0.00 5.31 2.00; O 2.82 2.94 1.99; C 2.19 2.26 2.97; O 2.25 2.66 4.11; O 5.60 2.15 1.96; C 5.28 2.59 3.19; O 5.83 2.09 4.16; O 8.02 8.09 2.04; C 8.66 7.62 3.16; O 8.04 7.56 4.19; O 0.32 8.00 1.99; C 1.43 8.21 2.57; O 2.51 8.42 1.95; O 3.90 10.93 1.60; C 3.85 10.73 2.99; O 2.81 10.59 3.57; O 5.43 5.10 2.03; C 5.91 5.72 3.13; O 5.74 5.23 4.22; O 2.55 5.64 2.00; C 2.67 5.45 3.33; O 1.87 5.93 4.10; O 5.31 8.48 2.00; C 4.60 7.86 2.98; O 4.55 8.29 4.10; O 8.89 1.33 1.60; C 8.51 1.53 2.98; O 9.38 1.76 3.78"}}, {"copies": 14, "per_nm²": 11.8, "each_further_copy_eV": {"rev-vdW-DF2": 5.65, "r²SCAN+rVV10": 5.97, "optB88-vdW": 5.47, "RPBE": 7.1, "range": "1.63 eV, 27% of their mean size (0.50 eV without RPBE)", "signs": "agree"}, "mean_of_all_copies_eV": {"rev-vdW-DF2": 2.41, "r²SCAN+rVV10": 2.53, "optB88-vdW": 2.24, "RPBE": 3.56}, "in_rev-vdW-DF2": {"copies_by_their_bonds": {"O to 1 Ir": 10, "O to 1 Ir (×2)": 2, "O to 2 Ir": 2}, "bonds_to_the_slab_Å": {"O–Ir": "1.97 to 2.13"}, "to_the_nearest_other_copy_Å": "2.38 to 2.65", "mean_bader_charge_e": -0.4, "work_function_eV": 7.88, "largest_move_of_a_slab_atom_Å": 0.19, "the_last_copy_is_bonded": "O to 1 Ir", "the_last_copy's_wavenumbers_cm-1": "166 183 208 220 272 369 650 956 1005 1305 1610 2695", "structure_Å": "O 1.09 8.30 1.93; C 0.63 8.69 3.15; O 1.24 8.42 4.15; O 6.55 8.30 1.93; C 6.08 8.69 3.15; O 6.70 8.42 4.15; O 8.16 2.30 2.02; C 7.85 2.75 3.26; O 8.19 2.11 4.23; O 2.71 2.30 2.02; C 2.40 2.75 3.26; O 2.74 2.11 4.23; O 5.73 5.69 1.93; C 6.83 5.73 2.55; O 7.96 5.57 2.00; O 0.27 5.69 1.93; C 1.37 5.73 2.55; O 2.51 5.57 2.00; O 0.34 0.16 2.00; C -0.21 0.79 3.05; O 0.33 0.75 4.13; O 5.80 0.16 2.00; C 5.24 0.79 3.05; O 5.79 0.75 4.13; O 10.98 2.95 2.02; C 10.31 3.72 2.92; O 10.68 3.76 4.07; O 5.52 2.95 2.02; C 4.85 3.72 2.92; O 5.22 3.76 4.07; O 9.41 7.87 1.62; C 9.13 7.47 2.95; O 9.89 6.93 3.69; O 3.95 7.87 1.62; C 3.67 7.47 2.95; O 4.44 6.93 3.69; O 8.49 -0.50 1.95; C 8.26 -0.46 3.27; O 9.02 -0.99 4.05; O 3.03 -0.50 1.95; C 2.80 -0.46 3.27; O 3.56 -1.00 4.05"}}], "denser_layers": "The search stopped once further copies bound over 3.5 eV more weakly than a lone one on PET-MAD. Beyond 12 in the cell further copies bind over 3.5 eV more weakly than a lone one in rev-vdW-DF2, so those rows are forced packings. A real layer may saturate well before that.", "lower_structures": ["In rev-vdW-DF2, with 14 in the cell, a start in which two copies came within bonding distance ended 2.03 eV a cell lower, so that layer is at best metastable."], "whether_the_methods_agree_on_further_copies": {"margin_eV": 0.05, "on_each_member's_sign": {"agree": 10, "disagree": 0}, "on_each_pair's_order": {"agree": 35, "disagree": 2, "too_close_to_tell": 8}}, "run_times": ["a search for a fragment's layers with the learned potential PET-MAD (136 atoms): 7,428 s on 16 vCPUs (Intel Xeon).", "anneals by molecular dynamics, and relaxations with a learned potential, and not DFT, 10 runs (84 to 136 atoms): 75 to 133 s each on one shared H100.", "relaxations with a learned potential, and not DFT, 10 runs (84 to 136 atoms): 1 to 3 s each on one shared H100.", "rev-vdW-DF2 relaxation of a slab in our DFT code, 40 runs (80 to 136 atoms): 47 to 711 s each on 16 vCPUs (AMD EPYC, Intel Xeon).", "rev-vdW-DF2 single point on a slab in our DFT code, with a search for lower electronic states, 12 runs (80 to 136 atoms): 29 to 1,518 s each on 16 vCPUs (AMD EPYC, Intel Xeon).", "r²SCAN+rVV10 single point on a slab in our DFT code, with a search for lower electronic states, 11 runs (80 to 136 atoms): 193 to 843 s each on 16 vCPUs (AMD EPYC, Intel Xeon).", "optB88-vdW single point on a slab in our DFT code, with a search for lower electronic states, 11 runs (80 to 136 atoms): 49 to 243 s each on 16 vCPUs (AMD EPYC, Intel Xeon).", "RPBE single point on a slab in our DFT code, with a search for lower electronic states, 11 runs (80 to 136 atoms): 56 to 185 s each on 16 vCPUs (AMD EPYC, Intel Xeon).", "rev-vdW-DF2 force constants of an adsorbate by finite differences in our DFT code, 10 runs (84 to 136 atoms): 478 to 1,634 s each on 16 vCPUs (AMD EPYC, Intel Xeon)."]}